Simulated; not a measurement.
{"material": "amorphous SiO₂/largely crystalline HfO₂ with an oxide layer of 75% Eu and 25% Rb", "family": "dipole layers between amorphous silica and largely crystalline hafnia", "design": {"dopant": "Rb", "codopant": "Eu", "share": 75}, "added_cations_1e14_per_cm2": {"Eu": 5.44, "Rb": 1.81}, "method": "Learned potentials made this structure. NEP89 quenched the two films, and PET-MAD relaxed them, and then, with every mass set to 25 u, melted the middle of the stack at 5000 K, held it at 3200 K for 4.5 ps, cooled it to 1400 K in 9 ps and then to 100 K, and relaxed it. r²SCAN in VASP at 420 eV (PAW, Γ point, dipole correction) then relaxed it for up to 12 steps, towards 0.12 eV/Å. Atoms tagged 0 stayed where the potentials put them, and those tagged 2 moved as one body. A threshold shift is the vacuum step of a blank, which is the same stack with a layer of HfO₂, less this stack's. The learned potential is poor for open 4f shells, so it melted Y in place of Eu, and only the DFT relaxation tells the two apart. There Eu is trivalent, with its 4f electrons held in the core, so their levels are left out of the gap. Our DFT code has no PAW file of Eu, Gd or Yb with 4f in the core, so VASP calculated these cells. The undoped ones are our DFT code's.", "check_against_measurements": "This method missed its check: for six elements, differences between mean shifts were 0.32 V off, where 0.25 was allowed and predicting no change gives 0.44. That supports a large change's direction, and not its size. The other quantities are unchecked. No measured shift was compared for Eu. No measured shift was compared for Rb.", "limits": "There is no silicon channel, gate metal or fixed charge, and the layer was put at the interface by hand. The potentials have no explicit long-range electrostatics. PET-MAD's energies favour large dipoles more than r²SCAN's do, so it probably exaggerates differences between layers. The slab's free faces can set its gap. The melt's height is fixed by an assumed volume for each oxide, which the added thickness mostly repeats.", "note": "This is one small glass. Its step scatters from glass to glass by 0.6 to 1.2 V, depending on the layer, so only the mean of many is a prediction. A state's shares are of its weight inside VASP's PAW spheres, and another division would give other shares.", "zero_of_the_shifts": "The blank only adds HfO₂ to HfO₂, which should shift nothing, yet its vacuum step lies 0.26 ± 0.05 V from that of the stack with no layer, for an unknown cause. So the zero of these shifts is unsure by about that much, and those from the blank were mostly more negative than the measured ones.", "threshold_shift_of_all_cells_V": {"mean": -0.809, "standard_error": 0.083, "cells": 127, "mean_from_the_stack_with_no_layer": -0.547}, "r2SCAN": {"vacuum_step_hafnia_less_silica_eV": -1.127, "slab_gap_eV": 3.88, "highest_filled_state_shares": {"O": 0.92, "Si": 0.0, "Hf": 0.06, "Rb": 0.0, "Eu": 0.02}, "lowest_empty_state_shares": {"O": 0.2, "Si": 0.0, "Hf": 0.66, "Rb": 0.0, "Eu": 0.14}, "threshold_shift_V": -0.3, "largest_force_left_eV_per_angstrom": 0.106, "dopants": {"Eu": {"effective_coordination_number": 5.48, "oxygen_bond_angstrom": 2.336, "share_of_its_oxygens_on_Si": 0.5, "share_of_its_oxygens_on_Hf": 0.65}, "Rb": {"effective_coordination_number": 7.3, "oxygen_bond_angstrom": 3.113, "share_of_its_oxygens_on_Si": 0.82, "share_of_its_oxygens_on_Hf": 0.41}}, "Si_O_Si_bridges": 39, "oxygens_on_one_Si": 18, "O_O_bonds": 0}, "structure_from_the_learned_potentials": {"cell_angstrom": [10.5, 10.5, 29.0], "elements": "O Si Si Si O O O Si O O O Si Si O Si O Si Si Si O Si O O Si O O O Si Si O O O O O Si O O Si O O Si O O O O Si O O Si O O O O Si O Si O O O Si Si O O Si O O O O O O O O O O O O O O O Hf O O O Hf O O O Hf O O Hf O Hf O O O O Hf O O O Hf O O Hf O O Hf Hf Hf O O O Hf O Hf O O O O O Hf Hf Hf Hf O O O Hf Hf O O Hf O O O Hf Hf Hf O Hf O O O O O O Rb Eu O Eu O Eu O O O O Eu Rb O Eu Eu", "tags": "001111000001101110010001101001100011101001111100110101001111100011011110122121111112121212212111211222211221211221212212121221111222122211212221111111111111111111", "positions_angstrom": [[3.377, 3.662, 5.715], [4.443, 4.417, 6.699], [7.063, 6.408, 8.897], [1.074, 9.62, 13.84], [3.715, 0.035, 18.417], [10.409, 8.585, 13.444], [4.053, 10.207, 8.164], [3.452, 9.07, 7.161], [10.32, 10.194, 5.528], [0.429, 7.787, 6.812], [9.6, 4.135, 7.026], [3.344, 8.834, 11.857], [4.872, 0.036, 9.579], [0.727, 4.237, 5.071], [5.873, 4.625, 11.235], [4.87, 1.684, 9.593], [0.079, 6.944, 13.33], [1.226, 7.245, 8.16], [0.24, 4.218, 8.145], [9.165, 2.771, 12.551], [5.361, 7.169, 6.643], [0.87, 9.965, 7.983], [9.397, 2.346, 5.038], [9.546, 7.668, 10.493], [0.516, 1.163, 10.027], [4.699, 8.564, 6.256], [7.73, 0.904, 11.395], [9.644, 3.925, 5.439], [10.428, 0.563, 8.658], [2.878, 7.639, 10.885], [8.928, 0.04, 9.052], [4.219, 6.012, 6.576], [7.773, 5.666, 7.671], [6.551, 6.678, 5.651], [1.011, 2.656, 10.438], [4.361, 4.02, 10.821], [10.483, 3.673, 9.643], [0.819, 9.331, 6.483], [6.853, 3.392, 11.48], [2.749, 7.837, 7.998], [1.814, 3.294, 5.918], [8.292, 7.037, 9.689], [6.867, 2.0, 13.691], [0.57, 0.643, 13.959], [2.355, 5.631, 16.288], [2.004, 4.02, 16.279], [6.019, 4.172, 6.306], [0.948, 5.666, 8.256], [7.942, 10.249, 10.29], [6.427, 10.001, 9.665], [9.992, 1.498, 7.405], [9.952, 6.752, 11.792], [1.41, 1.772, 5.507], [3.992, 3.05, 9.537], [2.364, 9.515, 6.032], [7.235, 5.285, 6.161], [4.079, 8.004, 13.086], [2.472, 2.705, 9.785], [0.331, 7.799, 9.487], [7.673, 2.256, 12.308], [6.066, 5.728, 16.579], [4.112, 3.984, 8.223], [5.928, 7.349, 8.171], [10.37, 1.303, 5.824], [6.325, 5.395, 9.891], [1.236, 2.974, 11.989], [1.483, 3.366, 7.516], [8.752, 9.023, 11.047], [4.163, 9.964, 10.954], [2.962, 3.478, 17.49], [5.459, 5.597, 12.418], [8.346, 4.826, 5.045], [0.408, 3.935, 16.771], [3.434, 5.406, 22.145], [10.433, 0.155, 22.142], [7.042, 0.496, 18.436], [6.933, 7.934, 21.955], [10.356, 2.355, 19.023], [5.169, 6.502, 20.341], [2.239, 9.814, 17.117], [5.128, 5.576, 17.895], [8.499, 1.076, 20.403], [1.384, 1.077, 16.912], [10.434, 3.932, 23.53], [1.716, 1.042, 20.35], [8.682, 2.638, 23.902], [2.937, 7.874, 17.869], [1.684, 1.269, 22.424], [1.657, 6.507, 13.428], [5.183, 7.891, 23.91], [3.434, 3.931, 23.527], [5.616, 1.503, 16.294], [5.186, 1.268, 22.424], [8.579, 6.596, 20.328], [1.71, 6.954, 20.295], [9.253, 2.419, 15.202], [3.432, 2.68, 21.941], [5.475, 10.221, 17.109], [1.607, 9.041, 15.282], [1.688, 5.079, 23.961], [3.434, 0.153, 22.139], [8.684, 6.524, 22.442], [1.683, 2.638, 23.895], [5.686, 3.688, 19.484], [10.094, 2.042, 17.005], [8.684, 10.335, 23.958], [10.435, 5.408, 22.149], [6.959, 9.925, 20.15], [10.433, 9.188, 23.537], [8.273, 9.172, 17.629], [8.333, 4.05, 19.858], [5.184, 2.637, 23.896], [10.426, 2.684, 21.943], [10.274, 7.482, 19.62], [5.184, 5.078, 23.96], [7.127, 2.578, 15.628], [10.425, 7.935, 21.956], [8.681, 7.892, 23.917], [7.092, 9.471, 16.119], [6.932, 2.682, 21.942], [9.59, 0.18, 17.714], [8.683, 1.271, 22.427], [7.211, 2.446, 19.396], [5.186, 6.52, 22.438], [6.935, 3.93, 23.53], [6.384, 8.689, 18.678], [7.488, 6.005, 17.447], [8.064, 2.692, 17.481], [0.252, 2.534, 13.718], [3.434, 9.187, 23.534], [6.936, 5.407, 22.147], [1.685, 10.334, 23.955], [10.392, 0.381, 19.676], [5.183, 10.333, 23.956], [1.681, 7.892, 23.908], [8.686, 5.08, 23.962], [6.661, 5.544, 19.48], [0.0, 4.059, 20.041], [6.934, 9.186, 23.536], [0.06, 5.622, 18.773], [1.684, 6.521, 22.438], [6.935, 0.153, 22.142], [3.432, 7.931, 21.953], [8.916, 9.218, 19.771], [6.441, 4.395, 15.698], [3.967, 9.575, 15.967], [2.215, 9.716, 12.665], [3.974, 1.453, 13.829], [3.073, 8.763, 19.908], [9.694, 7.771, 17.591], [2.978, 5.662, 18.579], [1.886, 3.324, 14.801], [3.391, 2.304, 19.455], [1.055, 9.299, 19.072], [9.727, 6.246, 14.516], [5.431, 6.825, 15.61], [5.476, 1.004, 20.34], [3.384, 7.454, 15.286], [7.049, 7.866, 13.536], [1.985, 4.029, 19.932], [9.62, 5.794, 16.663], [3.306, 5.983, 12.074]]}, "structure_after_r2SCAN": {"cell_angstrom": [10.5, 10.5, 29.0], "elements": "O Si Si Si O O O Si O O O Si Si O Si O Si Si Si O Si O O Si O O O Si Si O O O O O Si O O Si O O Si O O O O Si O O Si O O O O Si O Si O O O Si Si O O Si O O O O O O O O O O O O O O O Hf O O O Hf O O O Hf O O Hf O Hf O O O O Hf O O O Hf O O Hf O O Hf Hf Hf O O O Hf O Hf O O O O O Hf Hf Hf Hf O O O Hf Hf O O Hf O O O Hf Hf Hf O Hf O O O O O O Rb Eu O Eu O Eu O O O O Eu Rb O Eu Eu", "tags": "001111000001101110010001101001100011101001111100110101001111100011011110122121111112121212212111211222211221211221212212121221111222122211212221111111111111111111", "positions_angstrom": [[3.377, 3.662, 5.715], [4.443, 4.417, 6.699], [7.05, 6.406, 8.897], [1.111, 9.77, 13.681], [3.876, 0.368, 18.187], [10.419, 8.725, 13.382], [4.053, 10.207, 8.164], [3.452, 9.07, 7.161], [10.32, 10.194, 5.528], [0.429, 7.787, 6.812], [9.6, 4.135, 7.026], [3.372, 8.821, 11.727], [4.924, 0.034, 9.524], [0.727, 4.237, 5.071], [5.874, 4.596, 11.202], [4.984, 1.673, 9.502], [0.095, 7.084, 13.274], [1.226, 7.245, 8.16], [0.24, 4.218, 8.145], [9.316, 2.821, 12.338], [5.361, 7.169, 6.643], [0.87, 9.965, 7.983], [9.397, 2.346, 5.038], [9.537, 7.688, 10.46], [0.49, 1.169, 10.041], [4.699, 8.564, 6.256], [7.754, 0.94, 11.343], [9.644, 3.925, 5.439], [10.428, 0.563, 8.658], [2.889, 7.604, 10.788], [8.935, 0.023, 9.014], [4.219, 6.012, 6.576], [7.773, 5.666, 7.671], [6.551, 6.678, 5.651], [1.086, 2.645, 10.382], [4.397, 3.905, 10.8], [10.532, 3.668, 9.637], [0.819, 9.331, 6.483], [6.979, 3.452, 11.311], [2.749, 7.837, 7.998], [1.814, 3.294, 5.918], [8.281, 7.012, 9.704], [7.021, 2.217, 13.586], [0.657, 0.812, 13.719], [2.502, 5.849, 16.077], [2.147, 4.244, 16.074], [6.019, 4.172, 6.306], [0.948, 5.666, 8.256], [7.954, 10.265, 10.257], [6.461, 9.976, 9.627], [9.992, 1.498, 7.405], [9.969, 6.81, 11.763], [1.41, 1.772, 5.507], [4.035, 2.986, 9.49], [2.364, 9.515, 6.032], [7.235, 5.285, 6.161], [4.159, 8.042, 12.934], [2.533, 2.529, 9.687], [0.312, 7.814, 9.455], [7.797, 2.343, 12.173], [6.183, 6.033, 16.488], [4.112, 3.984, 8.223], [5.928, 7.349, 8.171], [10.37, 1.303, 5.824], [6.236, 5.461, 9.891], [1.409, 3.127, 11.877], [1.483, 3.366, 7.516], [8.745, 9.036, 11.012], [4.191, 9.967, 10.867], [3.122, 3.701, 17.262], [5.42, 5.485, 12.439], [8.346, 4.826, 5.045], [0.579, 4.18, 16.623], [3.62, 5.772, 21.946], [10.619, 0.521, 21.942], [7.233, 0.826, 18.244], [7.119, 8.299, 21.755], [10.526, 2.647, 18.849], [5.355, 6.887, 20.169], [2.39, 10.141, 16.899], [5.217, 5.819, 17.766], [8.676, 1.419, 20.215], [1.516, 1.38, 16.658], [10.62, 4.298, 23.331], [1.884, 1.333, 20.166], [8.868, 3.004, 23.702], [3.06, 8.194, 17.595], [1.87, 1.635, 22.225], [1.664, 6.67, 13.379], [5.369, 8.257, 23.711], [3.62, 4.297, 23.328], [5.805, 1.84, 16.163], [5.371, 1.634, 22.225], [8.778, 6.922, 20.149], [1.884, 7.309, 20.118], [9.399, 2.674, 15.032], [3.618, 3.046, 21.742], [5.632, 10.534, 16.913], [1.694, 9.318, 15.14], [1.874, 5.444, 23.762], [3.62, 0.519, 21.939], [8.87, 6.89, 22.242], [1.869, 3.004, 23.696], [5.893, 3.991, 19.332], [10.243, 2.32, 16.846], [8.87, 10.701, 23.759], [10.62, 5.774, 21.95], [7.135, 10.277, 19.967], [10.619, 9.554, 23.338], [8.418, 9.497, 17.458], [8.526, 4.377, 19.635], [5.37, 3.003, 23.697], [10.612, 3.049, 21.744], [10.452, 7.814, 19.422], [5.37, 5.443, 23.761], [7.283, 2.906, 15.469], [10.611, 8.301, 21.756], [8.867, 8.258, 23.717], [7.242, 9.776, 15.948], [7.118, 3.047, 21.743], [9.752, 0.474, 17.539], [8.869, 1.637, 22.228], [7.415, 2.772, 19.197], [5.372, 6.886, 22.239], [7.121, 4.296, 23.33], [6.485, 9.08, 18.501], [7.555, 6.356, 17.411], [8.252, 3.05, 17.29], [0.359, 2.699, 13.566], [3.62, 9.552, 23.334], [7.122, 5.772, 21.947], [1.871, 10.699, 23.756], [10.57, 0.683, 19.5], [5.369, 10.699, 23.757], [1.867, 8.258, 23.709], [8.872, 5.445, 23.763], [6.811, 5.855, 19.355], [0.169, 4.356, 19.874], [7.12, 9.552, 23.337], [0.294, 5.94, 18.623], [1.87, 6.887, 22.239], [7.121, 0.519, 21.942], [3.618, 8.297, 21.754], [9.074, 9.547, 19.588], [6.67, 4.747, 15.584], [4.11, 9.948, 15.749], [2.23, 9.717, 12.496], [4.107, 1.587, 13.639], [3.33, 9.103, 19.679], [9.79, 8.048, 17.445], [3.025, 5.956, 18.385], [1.991, 3.55, 14.597], [3.618, 2.592, 19.229], [1.212, 9.62, 18.848], [9.707, 6.386, 14.42], [5.599, 7.156, 15.525], [5.663, 1.324, 20.151], [3.496, 7.702, 15.145], [7.103, 7.883, 13.336], [2.122, 4.306, 19.765], [9.651, 5.976, 16.579], [3.232, 5.896, 12.019]]}, "run_times": ["melt and quench of 2 cells with the learned potential PET-MAD, 64 runs (162 atoms): 2,958 to 5,435 s each on 4 vCPUs (AMD EPYC, Intel Xeon).", "r²SCAN relaxation in VASP, 127 runs (162 atoms): 1,085 to 6,194 s each on 16 vCPUs (AMD EPYC, Intel Xeon).", "HSE06 single point in VASP, 4 runs (162 atoms): 1,265 to 1,934 s each on 16 vCPUs (AMD EPYC, Intel Xeon)."]}